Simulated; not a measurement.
{"material": "V(110) on MoC(10−11) (tungsten carbide structure)", "family": "metal films on ceramics with which they would react", "design": {"metal": "V(110)", "substrate": "MoC(10-11)"}, "interface": "V(110) on MoC(10−11) (tungsten carbide structure)", "metal_structure": "bcc", "model": "A clean film on a clean face, at 0 K. It is strained to a common cell with at least six of its atoms to a layer, and never to a smaller one or a multiple of that, even where the two lattices match, so it usually meets the face at many different sites. The work of adhesion is the work to part them, or twice the metal's surface energy if that is less. The contact angle follows from it by the Young–Dupré equation.", "method": "r²SCAN+rVV10 with PAW at 450 eV, in the DFT code. The learned potential PET-MAD searched for the face's reconstruction and the film's placing, and DFT relaxed the lowest that it found, with the ceramic's lower half held and the film's outer layers rigid. There is no dipole correction. Each material's crystal and surface energy, and an insulator's band edges, were calculated once beforehand, and aren't among this design's timed runs.", "check_against_measurements": {"summary": "This method failed its check. On 45 pairs that would react, changes in the work of adhesion were 1.3 J/m² from those of liquid drops, mostly read at second hand, where 0.45 was allowed and predicting none gives 0.94. Under half of the large changes had the right sign. The drops' works were divided by 0.78, for temperature. A real drop lies on the products of its reaction, while this film lies on the unreacted crystal. The angle was not scored, and the height and any barrier are unchecked.", "properties": {}}, "work_of_adhesion_J_per_m2": 5.03, "work_to_part_J_per_m2": 5.03, "work_to_part_before_sides_relax_J_per_m2": 6.03, "work_to_part_by_PET_MAD_J_per_m2": 4.6, "given_back_as_sides_relax_J_per_m2": {"film": 0.57, "ceramic": 0.43}, "contact_angle_degrees": 44, "metal_surface_energy_J_per_m2": 2.92, "ceramic_surface_energy_mean_of_both_faces_J_per_m2": 3.87, "first_layer_above_highest_ceramic_atom_angstrom": 1.75, "first_layer_to_nearest_ceramic_atom": {"V–C": {"least_angstrom": 2.14, "mean_angstrom": 2.46, "film_atoms": 11, "film_atoms_near_the_least": 8, "near_means_within_angstrom": 0.35}, "V–Mo": {"least_angstrom": 2.42, "mean_angstrom": 2.56, "film_atoms": 11, "film_atoms_near_the_least": 10, "near_means_within_angstrom": 0.35}}, "in_the_top_angstrom_of_a_cell_of_the_bare_face": "1 Mo and 1 C", "area_angstrom2": 65.8, "film_principal_strains": [0.0096, -0.0532], "angle_as_laid_between_film_shortest_in_plane_bond_and_face_shortest_repeat_degrees": 16.1, "k_mesh": [4, 3, 1], "crystals": ["MoC is indexed in P-6m2, with a = 2.906 Å, c = 2.815 Å, as DFT relaxed it. It started from the Materials Project's entry mp-2305, which PET-MAD relaxed first."], "structure_relaxed_by_PET_MAD": {"cell_angstrom": [[-7.048, -2.712, 0.0], [3.131, -8.136, 0.0], [0.0, 0.0, 27.309]], "elements": ["C", "C", "C", "C", "C", "C", "Mo", "Mo", "Mo", "Mo", "Mo", "Mo", "C", "C", "C", "C", "C", "C", "Mo", "Mo", "Mo", "Mo", "Mo", "Mo", "C", "C", "C", "C", "C", "C", "Mo", "Mo", "Mo", "Mo", "Mo", "Mo", "C", "C", "C", "C", "C", "C", "Mo", "Mo", "Mo", "Mo", "Mo", "Mo", "C", "C", "C", "C", "C", "C", "Mo", "Mo", "Mo", "Mo", "Mo", "Mo", "V", "V", "V", "V", "V", "V", "V", "V", "V", "V", "V", "V", "V", "V", "V", "V", "V", "V", "V", "V", "V", "V", "V", "V", "V", "V", "V", "V", "V", "V", "V", "V", "V", "V", "V", "V", "V", "V", "V", "V", "V", "V", "V", "V"], "positions_angstrom": [[-3.956, -7.75, 5.5], [-0.954, -5.038, 5.5], [-5.0, -5.038, 5.5], [-1.998, -2.326, 5.5], [-6.044, -2.326, 5.5], [0.089, -7.75, 5.5], [-1.789, -6.916, 5.746], [1.213, -4.204, 5.746], [-2.832, -4.204, 5.746], [0.17, -1.492, 5.746], [-3.876, -1.492, 5.746], [2.257, -6.916, 5.746], [-2.782, -5.742, 7.317], [0.22, -3.03, 7.317], [-3.826, -3.03, 7.317], [-0.824, -0.317, 7.317], [-1.738, -8.454, 7.317], [1.264, -5.742, 7.317], [-3.783, -7.683, 7.6], [-0.781, -4.971, 7.6], [-4.826, -4.971, 7.6], [-1.824, -2.259, 7.6], [-5.87, -2.259, 7.6], [0.263, -7.683, 7.6], [-4.767, -6.505, 9.179], [-1.765, -3.793, 9.179], [-5.811, -3.793, 9.179], [-2.809, -1.081, 9.179], [-3.724, -9.217, 9.179], [-0.722, -6.505, 9.179], [-2.735, -5.726, 9.484], [0.268, -3.01, 9.495], [-3.78, -3.009, 9.491], [-0.774, -0.3, 9.49], [-1.694, -8.438, 9.495], [1.317, -5.72, 9.494], [-2.696, -7.266, 11.032], [0.359, -4.536, 11.056], [-3.731, -4.543, 10.996], [-0.708, -1.828, 11.035], [-4.763, -1.842, 11.08], [1.396, -7.25, 11.022], [-4.696, -6.473, 11.375], [-1.692, -3.756, 11.388], [-5.734, -3.764, 11.397], [-2.742, -1.054, 11.383], [-3.63, -9.197, 11.394], [-0.642, -6.465, 11.357], [-4.592, -8.076, 13.864], [-1.615, -5.299, 12.963], [-5.648, -5.322, 13.078], [-2.674, -2.579, 13.083], [-6.697, -2.6, 13.062], [-0.573, -7.979, 12.963], [-2.578, -7.24, 13.181], [0.365, -4.533, 13.259], [-3.626, -4.554, 13.139], [-0.653, -1.796, 13.191], [-4.672, -1.794, 13.31], [1.412, -7.219, 13.154], [-4.287, -10.192, 15.215], [-5.855, -12.184, 15.311], [-5.916, -8.25, 15.484], [-7.421, -10.292, 15.113], [-8.65, -12.452, 15.748], [-2.765, -12.11, 15.049], [-7.408, -6.061, 15.524], [-8.79, -8.168, 15.102], [-3.169, -7.882, 15.486], [-10.196, -6.177, 15.305], [-4.628, -6.066, 15.014], [-3.054, -9.98, 17.591], [-4.318, -12.182, 17.48], [-4.492, -7.99, 17.556], [-5.857, -10.193, 17.483], [-7.15, -12.381, 17.566], [-4.653, -3.807, 17.472], [-5.939, -6.027, 17.502], [-7.392, -8.185, 17.514], [-8.682, -10.374, 17.56], [-8.857, -6.229, 17.533], [-10.214, -8.442, 17.4], [-4.427, -10.061, 19.705], [-5.78, -12.28, 19.705], [-5.922, -8.089, 19.705], [-7.275, -10.308, 19.705], [-8.628, -12.527, 19.705], [-2.933, -12.034, 19.705], [-7.416, -6.117, 19.705], [-8.769, -8.336, 19.705], [-3.074, -7.842, 19.705], [-10.264, -6.363, 19.705], [-4.569, -5.87, 19.705], [-3.003, -9.938, 21.809], [-4.356, -12.157, 21.809], [-4.498, -7.966, 21.809], [-5.851, -10.185, 21.809], [-7.204, -12.404, 21.809], [-4.64, -3.774, 21.809], [-5.993, -5.993, 21.809], [-7.346, -8.212, 21.809], [-8.698, -10.431, 21.809], [-8.84, -6.24, 21.809], [-10.193, -8.459, 21.809]]}, "structure_relaxed_by_DFT": {"cell_angstrom": [[-7.048, -2.712, 0.0], [3.131, -8.136, 0.0], [0.0, 0.0, 27.309]], "elements": ["C", "C", "C", "C", "C", "C", "Mo", "Mo", "Mo", "Mo", "Mo", "Mo", "C", "C", "C", "C", "C", "C", "Mo", "Mo", "Mo", "Mo", "Mo", "Mo", "C", "C", "C", "C", "C", "C", "Mo", "Mo", "Mo", "Mo", "Mo", "Mo", "C", "C", "C", "C", "C", "C", "Mo", "Mo", "Mo", "Mo", "Mo", "Mo", "C", "C", "C", "C", "C", "C", "Mo", "Mo", "Mo", "Mo", "Mo", "Mo", "V", "V", "V", "V", "V", "V", "V", "V", "V", "V", "V", "V", "V", "V", "V", "V", "V", "V", "V", "V", "V", "V", "V", "V", "V", "V", "V", "V", "V", "V", "V", "V", "V", "V", "V", "V", "V", "V", "V", "V", "V", "V", "V", "V"], "positions_angstrom": [[-3.956, -7.75, 5.5], [-0.954, -5.038, 5.5], [-5.0, -5.038, 5.5], [-1.998, -2.326, 5.5], [-6.044, -2.326, 5.5], [0.089, -7.75, 5.5], [-1.789, -6.916, 5.746], [1.213, -4.204, 5.746], [-2.832, -4.204, 5.746], [0.17, -1.492, 5.746], [-3.876, -1.492, 5.746], [2.257, -6.916, 5.746], [-2.782, -5.742, 7.317], [0.22, -3.03, 7.317], [-3.826, -3.03, 7.317], [-0.824, -0.317, 7.317], [-1.738, -8.454, 7.317], [1.264, -5.742, 7.317], [-3.783, -7.683, 7.6], [-0.781, -4.971, 7.6], [-4.826, -4.971, 7.6], [-1.824, -2.259, 7.6], [-5.87, -2.259, 7.6], [0.263, -7.683, 7.6], [-4.767, -6.505, 9.179], [-1.765, -3.793, 9.179], [-5.811, -3.793, 9.179], [-2.809, -1.081, 9.179], [-3.724, -9.217, 9.179], [-0.722, -6.505, 9.179], [-2.739, -5.724, 9.481], [0.274, -3.008, 9.494], [-3.786, -3.01, 9.488], [-0.769, -0.295, 9.489], [-1.696, -8.438, 9.489], [1.324, -5.717, 9.488], [-2.707, -7.266, 11.019], [0.352, -4.538, 11.044], [-3.749, -4.545, 11.003], [-0.718, -1.843, 11.038], [-4.792, -1.842, 11.083], [1.38, -7.255, 11.024], [-4.711, -6.467, 11.4], [-1.7, -3.762, 11.357], [-5.747, -3.765, 11.407], [-2.752, -1.059, 11.358], [-3.653, -9.192, 11.414], [-0.649, -6.471, 11.334], [-4.59, -8.034, 13.474], [-1.649, -5.299, 12.933], [-5.738, -5.326, 13.197], [-2.714, -2.572, 12.986], [-6.696, -2.612, 13.083], [-0.577, -7.977, 12.937], [-2.568, -7.218, 13.149], [0.321, -4.577, 13.233], [-3.658, -4.55, 13.118], [-0.73, -1.794, 13.187], [-4.692, -1.747, 13.271], [1.401, -7.273, 13.15], [-4.165, -10.183, 15.139], [-5.726, -12.026, 15.392], [-5.822, -8.301, 15.35], [-7.442, -10.227, 15.073], [-8.544, -12.511, 15.77], [-2.64, -11.991, 14.912], [-7.169, -5.955, 15.337], [-8.696, -8.122, 15.069], [-3.113, -7.942, 15.392], [-9.945, -6.048, 15.094], [-4.554, -6.106, 14.928], [-2.938, -9.92, 17.537], [-4.168, -12.167, 17.43], [-4.407, -7.935, 17.482], [-5.77, -10.118, 17.434], [-7.015, -12.347, 17.55], [-4.465, -3.797, 17.366], [-5.812, -5.991, 17.411], [-7.271, -8.115, 17.441], [-8.598, -10.318, 17.486], [-8.68, -6.184, 17.434], [-10.081, -8.414, 17.313], [-4.296, -10.016, 19.588], [-5.649, -12.235, 19.588], [-5.791, -8.043, 19.588], [-7.144, -10.262, 19.588], [-8.497, -12.481, 19.588], [-2.802, -11.988, 19.588], [-7.286, -6.071, 19.588], [-8.638, -8.29, 19.588], [-2.944, -7.797, 19.588], [-10.133, -6.318, 19.588], [-4.438, -5.824, 19.588], [-2.873, -9.892, 21.692], [-4.226, -12.112, 21.692], [-4.367, -7.92, 21.692], [-5.72, -10.139, 21.692], [-7.073, -12.358, 21.692], [-4.509, -3.729, 21.692], [-5.862, -5.948, 21.692], [-7.215, -8.167, 21.692], [-8.568, -10.386, 21.692], [-8.709, -6.194, 21.692], [-10.062, -8.413, 21.692]]}, "notes_on_the_results": {"warnings": ["The ceramic's top, from which the height is taken, is at its highest C, and 0.32 Å above the bare face's. Of the atoms in its outer 1 Å, 3 of 6 C have risen by 0.15 to 0.54 Å and 1 of 6 Mo has risen by 0.12 Å. The rest have kept their heights within 0.1 Å.", "By PET-MAD's energies of known phases, these two would react, by 0.36 eV an atom. This is their contact before any new phase has grown."]}, "run_times": ["search of a film's placings with PET-MAD (104 atoms): 99 s on 16 vCPUs (AMD EPYC).", "r²SCAN+rVV10 relaxation of a slab, 5 runs (44 to 104 atoms): 52 to 940 s each on 16 vCPUs (AMD EPYC, Intel Xeon)."]}